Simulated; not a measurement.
{"formula": "BiCdNpO6", "space_group": "P-31c", "property": "electric field gradients and quadrupole couplings", "method": {"name": "r²SCAN", "program": "dft", "known_error": "In our tests on 74 crystals, 83 quadrupole couplings of various elements lay typically 10% from the measured ones, and within 25% four times in five, though small ones can be far off."}, "notes": ["The gradients are for atoms at rest. Vzz is the tensor's principal value of largest size. A coupling is the size of eQVzz/h, for the isotope's tabulated quadrupole moment Q (Stone, IAEA, INDC(NDS)-0833, 2021, and for Bi arXiv:2503.19488). The gradients are calculated with harder PAW data than usual, which can change the gradients at elements other than Bi by about a tenth.", "Spin–orbit coupling is left out, which can move the gradients at and beside Bi and Np. In our tests it moved some heavy elements' by next to nothing, and Bi's in Bi₂Se₃ by over half.", "The remaining notes are on the crystal's structure and ground state.", "Where empty 5f levels set the gap, that in r²SCAN can be far narrower than a hybrid functional's, and we haven't tested it against measurement.", "With spin–orbit coupling a gap in r²SCAN is usually too narrow, so it needn't be nearer the real one than the gap without."], "caution": "Some of these results are doubtful; see the notes after them.", "values": {"sites": {"Bi": {"Vzz_1e21_V_per_m2": -0.67, "asymmetry": 0.0, "Vzz_axis": "along c", "isotope": "209Bi", "quadrupole_coupling_size_MHz": 6.83, "highest_NQR_line_MHz": 1.14}, "Cd": {"Vzz_1e21_V_per_m2": 5.17, "asymmetry": 0.0}, "Np": {"Vzz_1e21_V_per_m2": null}, "O": {"Vzz_1e21_V_per_m2": -4.47, "asymmetry": 0.9, "isotope": "17O", "quadrupole_coupling_size_MHz": 2.76, "highest_NQR_line_MHz": 0.743}}}, "structure": {"cell": {"a": 5.622, "c": 9.783}, "sites": [["Bi", "2b", 0, 0, 0], ["Cd", "2c", "1/3", "2/3", 0.25], ["Np", "2d", "2/3", "1/3", 0.25], ["O", "12i", 0.038, 0.3659, 0.6341]], "relaxed_in": "r²SCAN", "starting_structure": "a calculated one from the Alexandria database"}, "ground_state": {"method": "r²SCAN", "program": "dft", "energy_above_hull_meV_per_atom": 103, "magnetic_order": "none"}, "notes_on_the_results": {"notes": ["In 10²¹ V/m², Vzz comes out as −2.08 (asymmetry 0.00) at Np. That isn't given as a value, since the f shell may be partly filled, and this calculation can't be relied on for which of its orbitals are filled.", "By Löwdin's projections, Bi's p orbital along the axis of Vzz holds 0.48 electrons, and the two across it 0.49 each on average. These counts move charge from anions to cations, so they compare only between sites with like neighbours, and to about 0.03 electron. In our tests an imbalance of under 0.2 electron followed the gradient poorly.", "Where the asymmetry is near 1, Vzz's sign and axis say little."]}, "run_times": {"this_property": ["r²SCAN single point with electric field gradients (18 atoms, 196 k-points, 800 eV cutoff): 78 s on 4 vCPUs (Intel Xeon).", "r²SCAN single point (18 atoms, 196 k-points): 42 s on 4 vCPUs (Intel Xeon).", "Together these used 8.0 vCPU-minutes."]}}